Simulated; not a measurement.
{"formula": "Ba2Pd5Bi3", "space_group": "Ibam", "property": "electric field gradients and quadrupole couplings", "method": {"name": "r²SCAN+rVV10", "program": "our DFT code", "known_error": "In our tests on 74 crystals, 83 quadrupole couplings of various elements lay typically 10% from the measured ones, and within 25% four times in five, though small ones can be far off."}, "notes": ["The gradients are for atoms at rest. Vzz is the tensor's principal value of largest size. A coupling is the size of eQVzz/h, for the isotope's tabulated quadrupole moment Q (Stone, IAEA, INDC(NDS)-0833, 2021, and for Bi arXiv:2503.19488). A site's number counts its element's sites in the structure's order. The gradients are calculated with harder PAW data than usual, which can change the gradients at elements other than Bi by about a tenth.", "Spin–orbit coupling is left out, which can move the gradients at and beside Bi. In our tests it moved some heavy elements' by next to nothing, and Bi's in Bi₂Se₃ by over half."], "caution": "Some of these results are doubtful; see the notes after them.", "values": {"sites": {"Ba": {"Vzz_1e21_V_per_m2": -1.19, "asymmetry": 0.81, "isotope": "137Ba", "quadrupole_coupling_size_MHz": 6.8, "highest_NQR_line_MHz": 3.75}, "Pd1": {"Vzz_1e21_V_per_m2": 5.06, "asymmetry": 0.01, "isotope": "105Pd", "quadrupole_coupling_size_MHz": 80.7, "highest_NQR_line_MHz": 24.2}, "Pd2": {"Vzz_1e21_V_per_m2": 3.09, "asymmetry": 0.59, "isotope": "105Pd", "quadrupole_coupling_size_MHz": 49.3, "highest_NQR_line_MHz": 14.0}, "Pd3": {"Vzz_1e21_V_per_m2": 4.53, "asymmetry": 0.41, "isotope": "105Pd", "quadrupole_coupling_size_MHz": 72.2, "highest_NQR_line_MHz": 21.0}, "Bi1": {"Vzz_1e21_V_per_m2": 36.8, "asymmetry": 0.59, "Vzz_axis": "along c", "isotope": "209Bi", "quadrupole_coupling_size_MHz": 375, "highest_NQR_line_MHz": 60.7}, "Bi2": {"Vzz_1e21_V_per_m2": -8.56, "asymmetry": 0.56, "Vzz_axis": "at 45° to its shortest bond (to Pd)", "isotope": "209Bi", "quadrupole_coupling_size_MHz": 87.4, "highest_NQR_line_MHz": 14.2}}}, "structure": {"cell": {"a": 10.998, "b": 12.98, "c": 6.912}, "sites": [["Ba", "8j", 0.2339, 0.1275, 0], ["Pd", "4a", 0, 0, 0.25], ["Pd", "8g", 0, 0.2719, 0.25], ["Pd", "8j", 0.1469, 0.3863, 0], ["Bi", "4b", 0.5, 0, 0.25], ["Bi", "8j", 0.1086, 0.8623, 0]], "relaxed_in": "r²SCAN+rVV10", "starting_structure": "a calculated one from the Alexandria database"}, "ground_state": {"method": "r²SCAN+rVV10", "program": "our DFT code", "energy_above_hull_meV_per_atom": 47, "magnetic_order": "none"}, "notes_on_the_results": {"notes": ["By Löwdin's projections, Bi1's p orbital along the axis of Vzz holds 0.97 electrons, and the two across it 1.18 each on average; Bi2's p orbital along the axis of Vzz holds 1.16 electrons, and the two across it 1.13 each on average. These counts move charge from anions to cations, so they compare only between sites with like neighbours, and to about 0.03 electron. In our tests such counts followed large changes of a gradient, but not always those of about 10%.", "The gradient at Pd1, Pd2 and Pd3 is what is left of large parts that cancel. In our repeats of gradients over 0.3 × 10²¹ V/m² that passed our other checks, our DFT code's and VASP's sizes differed by over a quarter at 3 of 36 sites of Pd and 12 of 55 of Pt.", "At Ba, Pd1, Pd2 and Pd3, a coarser mesh of k-points may change the gradient by up to a quarter, or by 0.04 × 10²¹ V/m² where it is small.", "Where the asymmetry is near 1, Vzz's sign and axis say little."]}, "run_times": {"this_property": ["Our DFT code, r²SCAN+rVV10 single point with electric field gradients, 2 runs (20 atoms, 800 eV cutoff): 2.6 min (192 k-points) and 4.8 min (500 k-points) on 16 vCPUs (Intel Xeon).", "Our DFT code, r²SCAN+rVV10 single point (20 atoms, 192 k-points): 63 s on 16 vCPUs (Intel Xeon).", "Together these used 2.2 vCPU-hours."]}}